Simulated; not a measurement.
{"fragment": "W(CH3)3", "formula": "WC3H9", "face": "tetragonal WSi₂(112)", "about": "Part of a network of reactions for the thermal atomic layer deposition of WSi2 on itself. The slab was cut from the crystal at rev-vdW-DF2's lattice (a = 3.226, c = 7.858 Å), and is 8.4 Å thick, with its lowest 57% of atoms held and Si outermost. In rev-vdW-DF2 it had the lowest surface energy of 19 endings of 9 low-index faces that aren't polar, each in its smallest cell, at chemical potentials midway between those of the film's equilibria with its two neighbouring solids. In rev-vdW-DF2's tests of this slab with Cl, CO and an adatom, a finer k-mesh than the energies' moved an energy of adsorption by up to 0.005 eV (0.3%), a wider cell (where the site was the same) by 0.04 eV (2.4%), and more held layers by 0.09 eV (5.5%), where the percentages are of those energies' mean size. Its outer atoms shift off their symmetric places, in patterns that lie within 0.02 eV a cell of one another. The film is taken to be this form of the crystal, though it may grow in another, or be amorphous.", "method": "Plane-wave PAW DFT. rev-vdW-DF2 made the structures and vibrations, from starts that learned potentials proposed, and r²SCAN+rVV10, optB88-vdW and RPBE are single points on those structures. optB88-vdW is close kin to rev-vdW-DF2, so their agreement shows little, and RPBE has no dispersion, so it binds large fragments too weakly. A star marks what is adsorbed. Each fragment is alone in its cell on a clean face, where a film that grows is crowded and rough. Energies are electronic, with no zero-point energy unless they say so. The slab is W24Si60, with its lowest 48 atoms held, in a cell of 1.24 nm² by 25 Å, with a dipole correction. Its k-mesh is 2×2 shifted for structures and 3×3 for energies, which are extrapolated from a Gaussian smearing of 0.2 eV. Each energy had a search for lower electronic states. rev-vdW-DF2's also tested for a magnet, and the other methods have spin only where it found one. Free molecules and solids were relaxed in rev-vdW-DF2 too, in cells and meshes of their own, and each method has one cutoff for them and the slab. Atoms count as bonded within 1.22 times the sum of their covalent radii plus 0.1 Å, and hollows of different stacking aren't told apart. Wavenumbers are with the slab held still, so by the reduced mass the stretch of a bond to one of its atoms is too low, by up to about half where that atom is much the lighter.", "search": "The learned potential PET-MAD relaxed 112 starts, which were made by docking it at random sites. It then tried 64 changes to the lowest. Another learned potential relaxed 144 more starts. DFT relaxed 6 of the proposed structures.", "known_errors": ["Against 9 binding energies of H, O and small molecules on Ru, Rh and Ir, derived from measurements, the mean absolute error was 0.33 eV (29% of the mean size) in rev-vdW-DF2, 0.49 (43%) in r²SCAN+rVV10, 0.33 (29%) in optB88-vdW and 0.29 (25%) in RPBE. In rev-vdW-DF2, all of them were too strong. RPBE's error is mostly that of NH₃ and two alkanes, which it binds too weakly or not at all. In rev-vdW-DF2, 7 differences between them of over 0.2 eV (0.61 on average) were 25% off, and 100% had the right sign. So rev-vdW-DF2 missed our pass mark (0.2 eV and 25%, with differences under 50% off and 85% right in sign). Trends between faces are barely tested. No measured case had a halogen, a precursor or a large ligand, or was on Mo or a compound.", "In all 26 whole reactions that were checked against tabulated enthalpies (of metal halides, carbonyls and RuO₄), all four methods put the way from the gaseous precursor to the film too far uphill, by a mean 1.6 to 1.9 eV a molecule (47% to 57% of the mean size). Their spread doesn't show this error, and how it's shared among the steps is unknown.", "A random 75 early fragments were searched again, about three times as hard and from another seed. In rev-vdW-DF2 that found a state over 0.1 eV lower (3% of a mean formation energy) in 6 of them, by at most 0.8 eV. The larger ones among them had had about 50 to 65 starts on PET-MAD, where later ones have 112."], "first_starts_that_became_something_else_on_PET-MAD": {"W(CH3)2* + CH3*": 16, "W(CH3)* + 2 CH3*": 9}, "formation_energy_eV": {"reaction": "W(solid) + 3 CH4(g) → W(CH3)3* + 1.5 H2(g)", "rev-vdW-DF2": 2.63, "r²SCAN+rVV10": 2.75, "optB88-vdW": 2.5, "RPBE": 3.63, "range": "1.13 eV, 39% of their mean size (0.25 eV without RPBE)", "signs": "agree"}, "in_rev-vdW-DF2": {"bonded": "W to 3 Si and 1 W; C to 1 Si", "bonds_to_the_slab_Å": {"W1–Si(s)": [2.49, 2.72, 2.83], "W1–W(s)": [2.51], "C10–Si(s)": [1.96]}, "own_bonds_Å": {"W1–C2": 2.15, "W1–C6": 2.14, "W1–C10": 2.6, "W1–H13": 2.14}, "bader_charge_e": -0.37, "bader_charges_e": {"W1": 1.04, "C2": -0.4, "C6": -0.39, "C10": -0.68}, "work_function_eV": {"clean": 4.63, "with_it": 4.25}, "d_band_centre_of_the_bonded_atoms_when_clean_eV": -0.31, "largest_move_of_a_slab_atom_Å": 0.49, "poses_and_their_eV_above_it_on_the_structures_mesh": [["W to 3 Si and 1 W; C to 1 Si", 0.0], ["W to 5 Si and 2 W", 0.17], ["W to 5 Si and 2 W; C to 1 W", 0.25]], "structure_Å": "W1 0.00 0.00 1.27; C2 -1.31 1.20 2.48; H3 -1.58 0.48 3.29; H4 -2.25 1.51 2.01; H5 -0.86 2.08 2.96; C6 0.64 -1.73 2.34; H7 1.56 -1.55 2.92; H8 -0.19 -1.95 3.04; H9 0.79 -2.65 1.74; C10 1.72 1.78 2.05; H11 1.39 2.69 2.59; H12 2.81 1.68 2.11; H13 1.33 0.92 2.66; W(s) -0.17 0.20 -1.23; Si(s) 2.22 -0.69 -0.35; Si(s) -1.86 -1.24 0.17; Si(s) 1.35 2.09 0.15"}, "doubts": ["Some of these results are doubtful; see the notes after them."], "notes_on_the_results": {"doubts": ["In DFT 1 of its 6 starts didn't stay whole, and the lowest of those became W(CH3)* + 2 CH3*, so this minimum may be a high and short-lived one, whose energy is no guide to how strongly the face binds it."]}, "run_times": ["a search for a fragment's poses with the learned potential PET-MAD (97 atoms): 910 s on 16 vCPUs (AMD EPYC).", "relaxations with a learned potential, and not DFT (97 atoms): 38 s on one shared H100.", "rev-vdW-DF2 relaxation of a slab, 7 runs (84 to 97 atoms): 26 to 579 s each on 16 vCPUs (AMD EPYC, Intel Xeon).", "rev-vdW-DF2 single point on a slab, with a search for lower electronic states, 3 runs (84 to 97 atoms): 16 to 441 s each on 16 vCPUs (AMD EPYC).", "r²SCAN+rVV10 single point on a slab, with a search for lower electronic states, 2 runs (84 to 97 atoms): 82 to 142 s each on 16 vCPUs (AMD EPYC).", "optB88-vdW single point on a slab, with a search for lower electronic states, 2 runs (84 to 97 atoms): 29 to 64 s each on 16 vCPUs (AMD EPYC).", "RPBE single point on a slab, with a search for lower electronic states, 2 runs (84 to 97 atoms): 19 to 48 s each on 16 vCPUs (AMD EPYC).", "rev-vdW-DF2 force constants of an adsorbate by finite differences in the DFT code, 3 runs (97 atoms): 328 to 426 s each on 16 vCPUs (AMD EPYC)."]}